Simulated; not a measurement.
{"formula": "Sr8Bi4OF2", "space_group": "I4/mmm", "property": "spin–orbit splittings at the band edges", "method": {"name": "r²SCAN with spin–orbit coupling", "program": "dft", "known_error": "In our tests on 11 semiconductors with no atom heavier than tellurium, r²SCAN's split-off energies were typically 5% under the measured ones (in Carrier and Wei, arXiv:cond-mat/0403409), while its gaps are usually too narrow, and its spin splittings have had only one test against measurement (Sakano et al., arXiv:1205.3005)."}, "notes": ["The bands, and so the gap, were made self-consistent with spin–orbit coupling, with no atom moved.", "The crystal has an inversion, which with time reversal keeps every level twofold, so no band's spins are split.", "Coordinates of k are in the reciprocal axes of the conventional cell.", "The remaining notes are on the crystal's structure and ground state.", "Without spin–orbit coupling, the gap in r²SCAN+rVV10 of a compound of Pb, Bi or Po can be far wider than the real one, as it is in PbTe and Bi₂Te₃.", "With spin–orbit coupling a gap in r²SCAN+rVV10 is usually too narrow, so it needn't be nearer the real one than the gap without."], "values": {"r²SCAN_gap_without_the_coupling_eV": 1.27, "r²SCAN_gap_with_the_coupling_eV": 0.75, "valence_top_at": "zone-boundary point k = (0, 0, 1)", "conduction_bottom_at": "zone-boundary point k = (0, 0, 1)", "valence_spin_splitting_meV": 0, "valence_spin_splitting_coefficient_α_eV_Å": 0, "conduction_spin_splitting_meV": 0, "conduction_spin_splitting_coefficient_α_eV_Å": 0}, "structure": {"cell": {"a": 4.954, "c": 36.17}, "sites": [["Sr", "4c", 0, 0.5, 0], ["Sr", "4d", 0, 0.5, 0.25], ["Sr", "4e", 0, 0, 0.0823], ["Sr", "4e", 0, 0, 0.34], ["Bi", "4e", 0, 0, 0.1778], ["Bi", "4e", 0, 0, 0.4328], ["O", "2a", 0, 0, 0], ["F", "4e", 0, 0, 0.2711]], "relaxed_in": "r²SCAN+rVV10", "starting_structure": "a calculated one, made by putting other elements into a structure from the Materials Project or the Crystallography Open Database and relaxing it with the learned potential PET-OMat"}, "ground_state": {"method": "r²SCAN+rVV10", "program": "dft", "energy_above_hull_meV_per_atom": 18, "magnetic_order": "none"}, "notes_on_the_results": {"notes": ["Without the coupling, neither edge is a threefold level that lies clear of the other bands, so no split-off energy is given."]}, "run_times": {"this_property": ["r²SCAN single point, 2 runs (15 atoms): 9 s (25 k-points) and 14 s (81 k-points) on 4 vCPUs (AMD EPYC).", "r²SCAN single point with band energies, 2 runs (15 atoms, 25 k-points): 10 s (bands at 4 k-points) and 19 s (bands at 31 k-points) on 4 vCPUs (AMD EPYC).", "r²SCAN+SOC single point with band energies (15 atoms, 25 k-points, with a search for the band edges over many further k-points): 15 s on 16 vCPUs (AMD EPYC).", "Together these used 7.5 vCPU-minutes."]}}